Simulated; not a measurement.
{"molecule": "Fe(PF3)", "what": "How (trifluorophosphine)iron ionises, takes up an electron and breaks into ions, in the gas", "formula": "F3FeP", "ligands": {"PF3": "trifluorophosphine"}, "about": "Each species is calculated as one molecule in vacuum, in its lowest form found. Molecules are chosen to fill series, and some have never been made.", "series": ["The ions of M(PF3), in the gas", "The ions of FeL (L neutral), in the gas", "The ions of Fe(CO)ₙ(PF3), in the gas", "The ions of Fe(PF3)ₙ, in the gas", "Ions by the loss of PF3 from M(PF3), in the gas", "Ions by the loss of L from FeL (L neutral), in the gas", "Ions by the loss of PF3 from Fe(CO)ₙ(PF3), in the gas", "Ions by the loss of PF3 from Fe(PF3)ₙ, in the gas"], "method": {"program": "PySCF 2.15.1, with density fitting. Our own code converges most of its orbitals, by direct minimisation, moves the atoms, and does some of its sums in a faster order.", "structures": "Relaxed in ωB97X-D3(BJ) and def2-TZVP (def2-SVP on C and H past 12 atoms), with core potentials beyond Kr, and with diffuse s and p functions for an anion. Differences of its forces gave the harmonic vibrations. Hirshfeld's charges and spins rest on spherical, spin-restricted Hartree–Fock atoms in their ground configurations, with fractional fillings.", "search": "A neutral's shapes, conformers and spins were searched with the learned potential OrbMol-v2, and then with DFT. Each ion was relaxed in its likely spins, first in def2-SVP, from the neutral's structure, from forms that the potential proposed and, with up to 8 atoms, from stretched and bent ones. It's the lowest form that any start reached, even if its bonds changed. Other isomers weren't searched for, and may lie lower. For Fe(PF3), a low form with other bonds that the search had passed over was then tried in ωB97M-V. Whatever its spin, such a further form is given only if, with the shared terms, it's over 0.05 eV below the first in ωB97M-V, and below it in another functional too.", "energies": "Differences of single points on those structures, with all electrons and scalar relativity (X2C), in x2c-TZVPPall with diffuse s, p and d functions (on H, x2c-TZVPall with a diffuse s). Each electronic state is the lowest found in ωB97X-D3(BJ), and the other methods start from it. Open shells are unrestricted, and so is a singlet where that was found to lower it. The main method is ωB97M-V, whose VV10 term is added after convergence, and B2GP-PLYP is a double hybrid. Each species has the spin that is lowest in ωB97M-V, unless all three other functionals put another lower. PBE0, and r²SCAN more so, tend to spread a hole or an extra electron too widely, which makes such ions too stable. An anion counts only if it holds its electron, in ωB97M-V and at its own structure, since the energy of one that doesn't depends on the basis.", "CCSD(T)": "On BHandHLYP's determinant of the same state, in x2c-QZVPPall with diffuse s to f functions (on H, x2c-TZVPPall with diffuse s and p). The empty orbitals are cut to the natural ones with fillings over about 10⁻⁴, and MP2 adds the rest. The valence is correlated, with the outer core of groups 1 to 12 and the filled d shell of groups 13 and 14. It isn't extrapolated to a complete basis.", "shared_terms": "Every method's value includes the same spin–orbit shift, from two-component X2C with Boettger's screening, in a split-valence basis, with 30% exact and 70% non-collinear Slater exchange, whose spin part is scaled where a transition metal's spin would otherwise change. In tests that scaling itself lowered a state by up to 0.14 eV (2% of an ionisation energy), and which states had it isn't recorded. The shift can also miss much of a degenerate level's lowering, which matters most in small radicals of heavy metals. Adiabatic values and thresholds are for 0 K, with the same unscaled zero-point energies. Vertical ones have none. An affinity is positive where the anion lies below the neutral.", "neutrals_whose_search_was_refined_in_PBE0-D3(BJ)_in_dft": ["PF3"]}, "checks_against_measurements": ["On 24 measured vertical ionisation energies of transition metals' compounds (d⁰ and d¹⁰ halides and oxides, metallocenes and two carbonyls), ωB97M-V is off by a mean of 0.22 eV (2.3%), which passes the limit of 5% that was set beforehand, as do its trends. It had no case like this one, so this counts as unchecked.", "On 23 measured adiabatic ionisation energies of transition metals' compounds (small oxides, carbonyls, Cp compounds and three monofluorides), ωB97M-V is off by a mean of 0.22 eV (2.9%), which passes the limit of 5% that was set beforehand, as do its trends. It had no case like this one, so this counts as unchecked.", "On 36 measured adiabatic electron affinities of transition metals' compounds (mostly oxides and carbonyls, with only two halides), ωB97M-V is off by a mean of 0.20 eV (9.8%), which passes the limit of 12% that was set beforehand, as do its trends. It had no case like this one, so this counts as unchecked.", "On 14 measured vertical detachment energies (two thirds of them of metal halides' closed-shell anions), ωB97M-V is off by a mean of 0.13 eV (2.7%), but that is too few to judge. It gave no value for 1 more. Its mean signed error is -2.0%, and its largest is 0.22 eV. Its differences between related molecules are 17% off, and 5 of the 5 that are clearly not zero have the right sign. The other methods' mean errors are PBE0-D3(BJ) 11.1% on 14, r²SCAN-D4 15.0% on 14, B2GP-PLYP-D3(BJ) 5.4% on 14, CCSD(T) 1.2% on 14.", "On 16 measured thresholds of dissociative ionisation (of halomethanes, three hydrides and three carbonyls), ωB97M-V is off by a mean of 0.25 eV (2.1%), which passes the limit of 3% that was set beforehand, as do its trends. It had no case like this one, so this counts as unchecked.", "Vertical affinities and the other thresholds have no check of their own."], "check_of_the_search": "120 of these molecules, of up to 25 atoms, were drawn at random and calculated again from other starts, with twice the search. Of 63 main-group ones, 59 kept their ionisation energies and adiabatic affinity within 0.05 eV (about 0.5% of an ionisation energy), and in 1 a value changed by over 0.2 eV or only one search found the ion. Of 57 with a transition metal, 54 kept their ionisation energies and adiabatic affinity within 0.05 eV (about 0.5% of an ionisation energy), and in none a value changed by over 0.2 eV or only one search found the ion.", "check_in_a_second_code": "Psi4 1.11 repeated ωB97M-V's single points for 56 small molecules drawn at random, from its own first guess and with no search for the electronic state. Of 99 adiabatic ionisation energies and affinities, 88 agree within 0.02 eV (about 0.2% of an ionisation energy, or 1% of an affinity), and 9 differ by over 0.1 eV. In 8 of those Psi4's total energies are the higher, as they would be if it stopped in a higher state. The median difference is 0.3 meV. ", "doubts": ["Some of these results are doubtful; see the notes after them."], "ionisation": {"vertical_ionisation_energy": {"eV": {"ωB97M-V": 6.41, "PBE0-D3(BJ)": 6.71, "r²SCAN-D4": 6.96, "B2GP-PLYP-D3(BJ)": 6.66, "CCSD(T)": 6.72}, "agreement": "They agree on its sign, and span 0.55 eV (9% of ωB97M-V's).", "of_which_eV": {"spin–orbit": 0.0}}, "adiabatic_ionisation_energy": {"eV": {"ωB97M-V": 6.29, "PBE0-D3(BJ)": 6.58, "r²SCAN-D4": 6.86, "B2GP-PLYP-D3(BJ)": 6.52, "CCSD(T)": 6.58}, "agreement": "They agree on its sign, and span 0.57 eV (9% of ωB97M-V's).", "of_which_eV": {"zero-point": 0.03, "spin–orbit": 0.0}}, "the_ion's_relaxation_from_the_neutral's_structure_in_ωB97M-V_eV": -0.15, "the_orbital_that_is_emptied_in_ωB97M-V": {"percent_on": {"Fe 4s": 74, "P 3s": 11, "beyond the free atoms' filled and partly filled shells": 10}, "rms_radius_Å": 1.8, "without_that_electron_it_is_a": "quartet"}}, "attachment": {"vertical_electron_affinity": {"eV": {"ωB97M-V": 0.93, "PBE0-D3(BJ)": 0.75, "r²SCAN-D4": 0.79, "B2GP-PLYP-D3(BJ)": 0.78, "CCSD(T)": 1.15}, "agreement": "They agree on its sign, and span 0.40 eV (43% of ωB97M-V's).", "of_which_eV": {"spin–orbit": 0.0}}, "adiabatic_electron_affinity": {"eV": {"ωB97M-V": 1.08, "PBE0-D3(BJ)": 0.92, "r²SCAN-D4": 1.02, "B2GP-PLYP-D3(BJ)": 0.86, "CCSD(T)": 1.39}, "agreement": "They agree on its sign, and span 0.53 eV (49% of ωB97M-V's).", "of_which_eV": {"zero-point": 0.02, "spin–orbit": 0.0}}, "anion's_vertical_detachment_energy": {"eV": {"ωB97M-V": 1.31, "PBE0-D3(BJ)": 1.12, "r²SCAN-D4": 1.16, "B2GP-PLYP-D3(BJ)": 1.07, "CCSD(T)": 1.51}, "agreement": "They agree on its sign, and span 0.44 eV (34% of ωB97M-V's).", "of_which_eV": {"spin–orbit": 0.0}}, "the_ion's_relaxation_from_the_neutral's_structure_in_ωB97M-V_eV": -0.13, "the_extra_electron's_orbital_in_the_relaxed_anion_in_ωB97M-V": {"percent_on": {"Fe 4s": 71, "Fe 3d": 20, "beyond the free atoms' filled and partly filled shells": 6}, "rms_radius_Å": 2.0, "without_that_electron_it_is_a": "quintet"}}, "breaking": {"a_threshold_is": "The least energy that an electron has to bring, for two parts at rest in their lowest forms. An ion can appear later than that, since no barrier or rate of breaking is calculated, and attachment happens only at the molecule's resonances, which aren't calculated either. A negative threshold means that the step gives out energy. To break a bond into neutrals or an ion pair, an electron usually has to excite the molecule first, which can take several eV more than the energy given. Only the breaks that are listed were calculated, and another, such as one within a ligand or the loss of H2 or HX, may need less.", "breaks": [{"parts": [{"species": "Fe", "name": "iron atom", "spins": {"Fe": "quintet", "Fe⁺": "sextet", "Fe⁻": "quartet"}, "in_ωB97M-V_eV": {"adiabatic ionisation energy": 8.07, "adiabatic electron affinity": 0.11}}, {"species": "PF3", "name": "phosphorus trifluoride", "spins": {"PF3": "singlet", "PF3⁺": "doublet", "PF3⁻": "doublet"}, "in_ωB97M-V_eV": {"adiabatic ionisation energy": 11.4, "adiabatic electron affinity": -0.36}}], "thresholds": [{"bond dissociation energy at 0 K": "Fe(PF3) → Fe + PF3", "eV": {"ωB97M-V": -0.23, "PBE0-D3(BJ)": 0.28, "r²SCAN-D4": 0.79, "B2GP-PLYP-D3(BJ)": 0.09, "CCSD(T)": -0.15}, "agreement": "They disagree on its sign, and span 1.02 eV (443% of ωB97M-V's).", "of_which_eV": {"zero-point": -0.03, "spin–orbit": 0.0}}, {"dissociative ionisation": "e⁻ + Fe(PF3) → Fe⁺ + PF3 + 2 e⁻", "eV": {"ωB97M-V": 7.84, "PBE0-D3(BJ)": 7.94, "r²SCAN-D4": 8.53, "B2GP-PLYP-D3(BJ)": 7.89, "CCSD(T)": 7.72}, "agreement": "They agree on its sign, and span 0.81 eV (10% of ωB97M-V's).", "of_which_eV": {"zero-point": -0.03, "spin–orbit": 0.0}, "dissociation_energy_of_Fe(PF3)⁺_into_these_in_ωB97M-V_eV": 1.55}, {"dissociative ionisation": "e⁻ + Fe(PF3) → Fe + PF3⁺ + 2 e⁻", "eV": {"ωB97M-V": 11.17, "PBE0-D3(BJ)": 11.46, "r²SCAN-D4": 11.81, "B2GP-PLYP-D3(BJ)": 11.34, "CCSD(T)": 11.18}, "agreement": "They agree on its sign, and span 0.64 eV (6% of ωB97M-V's).", "of_which_eV": {"zero-point": 0.0, "spin–orbit": 0.0}, "dissociation_energy_of_Fe(PF3)⁺_into_these_in_ωB97M-V_eV": 4.88}, {"dissociative attachment": "e⁻ + Fe(PF3) → Fe⁻ + PF3", "eV": {"ωB97M-V": -0.34, "PBE0-D3(BJ)": 0.04, "r²SCAN-D4": 0.33, "B2GP-PLYP-D3(BJ)": 0.03, "CCSD(T)": -0.08}, "agreement": "They disagree on its sign, and span 0.67 eV (197% of ωB97M-V's).", "of_which_eV": {"zero-point": -0.03, "spin–orbit": 0.0}, "dissociation_energy_of_Fe(PF3)⁻_into_these_in_ωB97M-V_eV": 0.74}, {"dissociative attachment": "e⁻ + Fe(PF3) → Fe + PF3⁻", "eV": {"ωB97M-V": 0.13, "PBE0-D3(BJ)": 0.48, "r²SCAN-D4": 0.96, "B2GP-PLYP-D3(BJ)": 0.43, "CCSD(T)": 0.29}, "agreement": "They agree on its sign, and span 0.83 eV (638% of ωB97M-V's).", "of_which_eV": {"zero-point": -0.11, "spin–orbit": 0.0}, "dissociation_energy_of_Fe(PF3)⁻_into_these_in_ωB97M-V_eV": 1.21}, {"ion pair": "e⁻ + Fe(PF3) → Fe⁺ + PF3⁻ + e⁻", "eV": {"ωB97M-V": 8.2, "PBE0-D3(BJ)": 8.14, "r²SCAN-D4": 8.7, "B2GP-PLYP-D3(BJ)": 8.23, "CCSD(T)": 8.17}, "agreement": "They agree on its sign, and span 0.56 eV (7% of ωB97M-V's).", "of_which_eV": {"zero-point": -0.11, "spin–orbit": 0.0}}]}], "notes": ["In ωB97M-V the lowest dissociative ionisation here is e⁻ + Fe(PF3) → Fe⁺ + PF3 + 2 e⁻, at 7.84 eV. It's the lowest in the other methods too.", "In ωB97M-V the lowest dissociative attachment here is e⁻ + Fe(PF3) → Fe⁻ + PF3, at -0.34 eV. It's the lowest in the other methods too."]}, "structures": [{"species": "Fe(PF3)", "spin": "quintet", "⟨S²⟩_in_ωB97M-V": 6.09, "spins_relaxed": ["singlet", "triplet", "quintet"], "electronic_energies_of_other_low_spins_over_this_one_eV": {"triplet": {"ωB97M-V": -0.07, "PBE0-D3(BJ)": 0.23, "r²SCAN-D4": 0.31, "B2GP-PLYP-D3(BJ)": 0.15, "note": "This is a mixture of spins (⟨S²⟩ is 2.79 in ωB97M-V), so the pure triplet's gap may differ much."}}, "starts_relaxed": {"by the learned potential": 102, "by DFT": 18}, "in_ωB97X-D3(BJ)": {"parts": [{"part": "Fe", "count": 1, "Hirshfeld_charge_e": -0.02, "Hirshfeld_spin": 4.02}, {"part": "PF3", "count": 1, "distances_Å": {"Fe–P": 2.23}, "Hirshfeld_charge_e": 0.02, "Hirshfeld_spin": -0.02}], "zero_point_energy_eV": 0.265, "harmonic_wavenumbers_cm⁻¹": "101 102 234 346 346 498 877 877 888", "atoms_Å": "Fe 0.000 0.000 0.000; F -2.150 1.507 -1.996; P -0.625 1.357 -1.656; F -0.105 1.090 -3.114; F -0.270 2.884 -1.579"}}, {"species": "Fe(PF3)⁺", "spin": "quartet", "⟨S²⟩_in_ωB97M-V": 3.77, "spins_relaxed": ["doublet", "quartet", "sextet"], "starts_relaxed": {"by the learned potential": 30, "by DFT": 9}, "in_ωB97X-D3(BJ)": {"parts": [{"part": "Fe", "count": 1, "Hirshfeld_charge_e": 0.67, "Hirshfeld_spin": 3.01}, {"part": "PF3", "count": 1, "distances_Å": {"Fe–P": 2.253}, "Hirshfeld_charge_e": 0.33, "Hirshfeld_spin": -0.01}], "zero_point_energy_eV": 0.29, "harmonic_wavenumbers_cm⁻¹": "144 144 234 356 357 510 948 990 990", "atoms_Å": "Fe 0.000 0.000 0.000; F -2.143 1.463 -1.938; P -0.633 1.376 -1.668; F -0.077 1.051 -3.063; F -0.251 2.855 -1.509"}}, {"species": "Fe(PF3)⁻", "spin": "quartet", "⟨S²⟩_in_ωB97M-V": 4.05, "spins_relaxed": ["doublet", "quartet", "sextet"], "electronic_energies_of_other_low_spins_over_this_one_eV": {"doublet": {"ωB97M-V": 0.46, "PBE0-D3(BJ)": 0.43, "r²SCAN-D4": 0.34, "B2GP-PLYP-D3(BJ)": 0.67, "note": "This is a mixture of spins (⟨S²⟩ is 2.19 in ωB97M-V), so the pure doublet's gap may differ much."}, "sextet": {"ωB97M-V": 0.62, "PBE0-D3(BJ)": 0.34, "r²SCAN-D4": 0.33, "B2GP-PLYP-D3(BJ)": 0.4}}, "starts_relaxed": {"by the learned potential": 18, "by DFT": 8}, "in_ωB97X-D3(BJ)": {"parts": [{"part": "Fe", "count": 1, "Hirshfeld_charge_e": -0.62, "Hirshfeld_spin": 3.36}, {"part": "PF3", "count": 1, "distances_Å": {"Fe–P": 2.073}, "Hirshfeld_charge_e": -0.38, "Hirshfeld_spin": -0.36}], "zero_point_energy_eV": 0.242, "harmonic_wavenumbers_cm⁻¹": "127 128 273 325 327 483 734 734 764", "atoms_Å": "Fe 0.000 0.000 0.000; F -2.128 1.475 -1.953; P -0.584 1.264 -1.535; F -0.095 1.070 -3.060; F -0.266 2.845 -1.530"}}], "notes_on_the_results": {"doubts": ["The methods disagree on the spin of Fe(PF3): the triplet is lower in ωB97M-V, by up to 0.07 eV. The relaxed Fe(PF3) is taken as the quintet in every method.", "The methods disagree on the form of Fe(PF3): another is lower in ωB97M-V, by up to 0.23 eV.", "In the reference determinant of CCSD(T), Fe(PF3)⁻ is a mixture of spins (⟨S²⟩ is 4.20, against 3.75 for a pure quartet), which makes CCSD(T) and B2GP-PLYP-D3(BJ) less sure.", "The methods disagree on the spin of Fe⁺: the quartet is lower in ωB97M-V, by up to 0.13 eV. The relaxed Fe⁺ is taken as the sextet in every method.", "In the reference determinant of CCSD(T), Fe(PF3)⁻ at the neutral's structure is a mixture of spins (⟨S²⟩ is 4.12, against 3.75 for a pure quartet), which makes CCSD(T) and B2GP-PLYP-D3(BJ) less sure.", "In ωB97M-V Fe(PF3) lies above Fe and PF3, so a looser form, perhaps of another spin, is lower."]}, "run_times": ["search over shapes, conformers and spins, with the learned potential OrbMol-v2 (5 atoms): 32 s on 4 vCPUs (Intel Xeon).", "ωB97X-D3(BJ) relaxations of a neutral species, with its vibrations, and its single points in four functionals and with spin–orbit coupling, and its ions at that structure, its Hartree–Fock orbitals and its dipole in small fields, in PySCF, 4 runs (1 to 5 atoms): 63 to 1,647 s each on 4 vCPUs (AMD EPYC).", "CCSD(T) in a quadruple-zeta basis, in PySCF, 6 runs (5 atoms): 664 to 2,468 s each on 16 vCPUs (AMD EPYC, Intel Xeon).", "search over the ions' shapes, conformers and spins, with the learned potential OrbMol-v2, 2 runs (4 to 5 atoms): 19 to 29 s each on 4 vCPUs (AMD EPYC).", "ωB97X-D3(BJ) relaxations of a cation, with its vibrations, and its single points in four functionals and with spin–orbit coupling, in PySCF, 3 runs (1 to 5 atoms): 60 to 705 s each on 4 vCPUs (AMD EPYC).", "ωB97X-D3(BJ) relaxations of an anion, with its vibrations, and its single points in four functionals and with spin–orbit coupling, in PySCF, 3 runs (1 to 5 atoms): 66 to 2,152 s each on 4 vCPUs (AMD EPYC).", "CCSD(T) in a quadruple-zeta basis, in PySCF, 3 runs (1 atoms): 18 to 33 s each on 4 vCPUs (AMD EPYC).", "CCSD(T) in a quadruple-zeta basis, in PySCF, 3 runs (4 atoms): 95 to 229 s each on 8 vCPUs (AMD EPYC)."]}